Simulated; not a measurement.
{"material": "amorphous SiO₂/largely crystalline HfO₂ with an oxide layer of 75% Zr and 25% Lu", "family": "dipole layers between amorphous silica and largely crystalline hafnia", "design": {"dopant": "Zr", "codopant": "Lu", "share": 25}, "added_cations_1e14_per_cm2": {"Lu": 1.81, "Zr": 5.44}, "method": "Learned potentials made this structure. NEP89 quenched the two films, and PET-MAD relaxed them, and then, with every mass set to 25 u, melted the middle of the stack at 5000 K, held it at 3200 K for 4.5 ps, cooled it to 1400 K in 9 ps and then to 100 K, and relaxed it. r²SCAN at 500 eV (PAW, Γ point, dipole correction) then relaxed it for up to 12 steps, towards 0.12 eV/Å. Atoms tagged 0 stayed where the potentials put them, and those tagged 2 moved as one body. The undoped stacks' and crystalline oxides' values were calculated beforehand in the DFT code, with the same PAW files. A threshold shift is the vacuum step of a blank, which is the same stack with a layer of HfO₂, less this stack's.", "check_against_measurements": "This method missed its check: for six elements, differences between mean shifts were 0.32 V off, where 0.25 was allowed and predicting no change gives 0.44. That supports a large change's direction, and not its size. The other quantities are unchecked. No measured shift was compared for Lu. No measured shift was compared for Zr.", "limits": "There is no silicon channel, gate metal or fixed charge, and the layer was put at the interface by hand. The potentials have no explicit long-range electrostatics. PET-MAD's energies favour large dipoles more than r²SCAN's do, so it probably exaggerates differences between layers. The slab's free faces can set its gap. The melt's height is fixed by an assumed volume for each oxide, which the added thickness mostly repeats.", "note": "This is one small glass. Its step scatters from glass to glass by 0.6 to 1.2 V, depending on the layer, so only the mean of many is a prediction. A state's shares are as the DFT code divides it among the atoms, and another division would give other shares.", "zero_of_the_shifts": "The blank only adds HfO₂ to HfO₂, which should shift nothing, yet its vacuum step lies 0.26 ± 0.05 V from that of the stack with no layer, for an unknown cause. So the zero of these shifts is unsure by about that much, and those from the blank were mostly more negative than the measured ones. This layer's mean shift is negative from the blank and positive from the stack with no layer, so the calculation doesn't show which way it moves a threshold.", "threshold_shift_of_all_cells_V": {"mean": -0.093, "standard_error": 0.061, "cells": 127, "mean_from_the_stack_with_no_layer": 0.165}, "r2SCAN": {"vacuum_step_hafnia_less_silica_eV": -1.705, "slab_gap_eV": 4.115, "highest_filled_state_shares": {"O": 0.94, "Si": 0.0, "Hf": 0.01, "Zr": 0.02, "Lu": 0.03}, "lowest_empty_state_shares": {"O": 0.38, "Si": 0.0, "Hf": 0.61, "Zr": 0.0, "Lu": 0.0}, "threshold_shift_V": 0.088, "largest_force_left_eV_per_angstrom": 0.116, "dopants": {"Lu": {"effective_coordination_number": 5.04, "oxygen_bond_angstrom": 2.156, "share_of_its_oxygens_on_Si": 0.36, "share_of_its_oxygens_on_Hf": 0.64}, "Zr": {"effective_coordination_number": 5.14, "oxygen_bond_angstrom": 2.067, "share_of_its_oxygens_on_Si": 0.19, "share_of_its_oxygens_on_Hf": 0.73}}, "Si_O_Si_bridges": 43, "oxygens_on_one_Si": 10, "O_O_bonds": 0}, "structure_from_the_learned_potentials": {"cell_angstrom": [10.5, 10.5, 29.0], "elements": "O O O O Si O Si O O O O O Si O O Si Si Si O Si Si O O O Si O Si O O Si O O O Si O O O O O Si Si O O Si O O O O O Si Si O O O O O O Si Si O Si O O O Si Si O O Si O O Si O O Hf Hf O O O O O O O O O Hf Hf O Hf O Hf Hf Hf Hf O O Hf O Hf O O O O O O O O Hf Hf O Hf Hf Hf O O O Hf O O O O O O Hf O Hf O O O O O O Hf Hf O O O Hf O O O O Hf Hf O O O O O Zr Zr O Lu Lu O O O O Zr Zr Zr O O O O Zr O", "tags": "10110000110111101011100100001110110111110001000101110100000011100101001011211212112221121211122221221211121222221122222121121111121221211112221211111111111111111111111", "positions_angstrom": [[3.967, 8.725, 9.697], [8.443, 6.073, 7.691], [9.043, 5.969, 12.462], [5.416, 9.955, 11.763], [9.724, 2.888, 8.172], [2.887, 0.908, 7.876], [4.263, 3.494, 6.844], [10.034, 6.24, 5.681], [0.864, 9.206, 9.949], [2.095, 2.56, 10.128], [4.219, 4.968, 6.177], [10.193, 6.567, 9.917], [3.26, 1.901, 9.168], [4.927, 6.431, 10.419], [6.48, 5.478, 12.317], [7.697, 0.242, 5.702], [1.221, 3.109, 11.363], [8.454, 5.959, 6.058], [7.847, 0.926, 11.45], [0.957, 6.277, 10.878], [5.004, 6.03, 11.997], [3.634, 6.554, 8.039], [2.22, 6.694, 5.875], [5.42, 8.684, 15.739], [1.938, 1.7, 6.79], [7.77, 4.581, 5.467], [6.352, 8.117, 5.961], [4.83, 7.526, 5.817], [8.152, 3.512, 11.59], [7.014, 10.005, 11.326], [7.865, 5.517, 10.095], [3.028, 2.708, 6.088], [8.922, 8.788, 8.83], [9.107, 5.672, 9.098], [8.655, 2.882, 6.985], [9.007, 2.048, 9.373], [4.574, 7.256, 12.975], [2.346, 6.609, 10.168], [1.833, 2.776, 12.857], [8.776, 2.158, 10.989], [7.491, 9.409, 8.345], [9.236, 10.458, 5.258], [0.541, 7.594, 7.776], [1.186, 9.071, 11.544], [6.641, 9.567, 5.229], [3.904, 3.24, 8.437], [10.012, 4.357, 8.807], [6.782, 9.814, 9.712], [6.643, 8.289, 7.544], [3.75, 7.112, 9.551], [7.902, 1.86, 14.753], [2.712, 9.659, 11.746], [7.672, 0.173, 7.336], [5.223, 10.221, 18.1], [0.144, 10.117, 7.543], [0.609, 8.67, 5.374], [5.844, 3.1, 6.673], [0.024, 8.908, 8.624], [0.727, 7.261, 6.175], [7.322, 1.73, 5.15], [7.912, 5.12, 11.683], [10.37, 2.192, 11.466], [0.881, 7.486, 12.003], [1.306, 0.767, 5.618], [0.179, 10.134, 5.913], [4.081, 9.907, 10.829], [0.671, 2.4, 7.591], [7.785, 7.304, 14.679], [3.73, 6.478, 6.442], [7.495, 7.1, 5.415], [4.064, 0.892, 10.136], [7.357, 3.101, 6.056], [3.984, 4.795, 12.267], [2.245, 5.284, 20.001], [7.381, 7.099, 23.422], [1.175, 3.535, 19.657], [7.485, 8.762, 20.092], [8.529, 1.85, 23.85], [5.287, 1.829, 16.719], [8.855, 3.601, 22.037], [5.211, 1.825, 19.956], [10.285, 1.788, 20.087], [3.279, 5.346, 23.848], [0.881, 3.597, 21.844], [0.842, 8.849, 23.803], [1.237, 0.154, 19.699], [9.253, 1.78, 18.106], [8.53, 8.848, 23.85], [6.323, 3.731, 19.765], [6.13, 3.602, 21.838], [2.907, 4.315, 13.785], [6.844, 7.137, 16.369], [1.057, 7.111, 19.641], [7.381, 3.599, 23.424], [3.285, 8.853, 23.847], [6.088, 8.851, 23.792], [4.721, 8.852, 22.317], [1.041, 0.422, 15.414], [9.972, 8.85, 22.328], [3.284, 1.85, 23.846], [7.349, 5.15, 16.718], [3.6, 3.599, 22.029], [4.931, 5.385, 20.215], [0.02, 7.716, 17.939], [2.267, 8.856, 19.768], [3.605, 7.1, 22.037], [2.736, 3.56, 18.131], [4.72, 1.851, 22.317], [7.384, 0.098, 23.424], [0.84, 1.851, 23.805], [9.972, 1.85, 22.329], [2.134, 3.598, 23.427], [6.272, 10.387, 19.801], [9.23, 1.94, 13.911], [8.853, 7.103, 22.032], [6.084, 5.35, 23.794], [2.134, 7.099, 23.428], [6.131, 7.098, 21.836], [0.883, 7.102, 21.843], [7.456, 5.349, 19.997], [3.604, 0.102, 22.03], [10.254, 5.438, 20.044], [4.029, 3.571, 15.095], [2.139, 0.099, 23.429], [10.407, 3.491, 18.044], [3.678, 5.35, 18.604], [5.16, 7.094, 18.143], [10.443, 10.461, 18.017], [4.929, 8.784, 20.183], [0.836, 5.354, 23.796], [5.217, 3.97, 18.094], [8.526, 5.352, 23.847], [4.718, 5.349, 22.319], [3.899, 1.842, 18.252], [6.088, 1.852, 23.791], [2.794, 8.59, 16.2], [7.898, 7.114, 18.246], [5.788, 3.894, 16.023], [10.261, 8.873, 20.237], [8.857, 0.099, 22.038], [0.883, 0.098, 21.848], [6.132, 0.099, 21.837], [6.405, 7.072, 19.758], [9.968, 5.353, 22.323], [6.927, 0.58, 14.438], [1.011, 4.729, 11.402], [7.889, 3.116, 18.778], [10.363, 8.348, 14.828], [2.573, 6.944, 18.174], [6.346, 10.447, 16.217], [9.071, 7.82, 13.335], [0.15, 9.846, 12.461], [0.5, 1.09, 13.572], [8.84, 5.097, 18.346], [2.704, 0.194, 18.068], [7.967, 0.418, 18.933], [2.463, 6.029, 14.579], [7.86, 8.881, 12.097], [3.94, 7.366, 14.872], [0.85, 9.211, 16.239], [8.922, 8.927, 18.593], [7.023, 3.205, 14.695], [8.257, 1.54, 16.364], [5.144, 5.981, 15.673], [2.363, 1.848, 19.932], [3.662, 8.76, 18.251], [7.763, 9.166, 16.844]]}, "structure_after_r2SCAN": {"cell_angstrom": [10.5, 10.5, 29.0], "elements": "O O O O Si O Si O O O O O Si O O Si Si Si O Si Si O O O Si O Si O O Si O O O Si O O O O O Si Si O O Si O O O O O Si Si O O O O O O Si Si O Si O O O Si Si O O Si O O Si O O Hf Hf O O O O O O O O O Hf Hf O Hf O Hf Hf Hf Hf O O Hf O Hf O O O O O O O O Hf Hf O Hf Hf Hf O O O Hf O O O O O O Hf O Hf O O O O O O Hf Hf O O O Hf O O O O Hf Hf O O O O O Zr Zr O Lu Lu O O O O Zr Zr Zr O O O O Zr O", "tags": "10110000110111101011100100001110110111110001000101110100000011100101001011211212112221121211122221221211121222221122222121121111121221211112221211111111111111111111111", "positions_angstrom": [[3.955, 8.688, 9.73], [8.443, 6.073, 7.691], [9.073, 5.932, 12.442], [5.404, 9.94, 11.766], [9.724, 2.888, 8.172], [2.887, 0.908, 7.876], [4.263, 3.494, 6.844], [10.034, 6.24, 5.681], [0.871, 9.187, 9.948], [2.067, 2.528, 10.092], [4.219, 4.968, 6.177], [10.204, 6.554, 9.918], [3.261, 1.892, 9.163], [4.943, 6.368, 10.388], [6.5, 5.449, 12.314], [7.697, 0.242, 5.702], [1.196, 3.055, 11.332], [8.454, 5.959, 6.058], [7.835, 0.897, 11.452], [0.966, 6.231, 10.873], [5.011, 5.95, 11.96], [3.634, 6.554, 8.039], [2.22, 6.694, 5.875], [5.388, 8.474, 15.644], [1.938, 1.7, 6.79], [7.77, 4.581, 5.467], [6.352, 8.117, 5.961], [4.83, 7.526, 5.817], [8.165, 3.481, 11.599], [7.002, 9.974, 11.33], [7.871, 5.493, 10.093], [3.028, 2.708, 6.088], [8.922, 8.789, 8.837], [9.109, 5.67, 9.097], [8.655, 2.882, 6.985], [9.001, 2.045, 9.366], [4.527, 7.166, 12.92], [2.362, 6.542, 10.17], [1.84, 2.678, 12.799], [8.763, 2.125, 10.981], [7.491, 9.409, 8.345], [9.236, 10.458, 5.258], [0.541, 7.594, 7.776], [1.184, 9.025, 11.539], [6.641, 9.567, 5.229], [3.904, 3.24, 8.437], [10.012, 4.357, 8.807], [6.775, 9.805, 9.713], [6.643, 8.289, 7.544], [3.756, 7.074, 9.557], [7.872, 1.641, 14.737], [2.692, 9.654, 11.759], [7.672, 0.173, 7.336], [5.119, 9.974, 18.043], [0.144, 10.117, 7.543], [0.609, 8.67, 5.374], [5.844, 3.1, 6.673], [0.024, 8.908, 8.624], [0.727, 7.261, 6.175], [7.322, 1.73, 5.15], [7.928, 5.09, 11.676], [10.354, 2.133, 11.463], [0.911, 7.44, 11.998], [1.306, 0.767, 5.618], [0.179, 10.134, 5.913], [4.067, 9.891, 10.838], [0.671, 2.4, 7.591], [7.803, 7.165, 14.65], [3.73, 6.478, 6.442], [7.495, 7.1, 5.415], [4.049, 0.876, 10.139], [7.357, 3.101, 6.056], [4.034, 4.679, 12.231], [2.146, 5.01, 19.94], [7.264, 6.827, 23.366], [1.087, 3.268, 19.609], [7.374, 8.499, 20.026], [8.412, 1.578, 23.794], [5.177, 1.578, 16.645], [8.738, 3.329, 21.981], [5.108, 1.564, 19.883], [10.18, 1.524, 20.041], [3.162, 5.074, 23.791], [0.764, 3.325, 21.788], [0.725, 8.577, 23.746], [1.136, -0.111, 19.665], [9.15, 1.534, 18.087], [8.413, 8.576, 23.794], [6.203, 3.47, 19.705], [6.012, 3.33, 21.781], [2.916, 4.181, 13.717], [6.801, 6.925, 16.291], [0.95, 6.856, 19.586], [7.264, 3.328, 23.367], [3.168, 8.581, 23.79], [5.971, 8.579, 23.735], [4.604, 8.58, 22.261], [1.164, 0.307, 15.38], [9.855, 8.578, 22.272], [3.167, 1.578, 23.79], [7.297, 4.928, 16.634], [3.483, 3.328, 21.973], [4.816, 5.113, 20.154], [-0.053, 7.483, 17.902], [2.167, 8.598, 19.751], [3.488, 6.828, 21.981], [2.647, 3.279, 18.084], [4.603, 1.58, 22.26], [7.267, -0.174, 23.367], [0.723, 1.579, 23.749], [9.855, 1.579, 22.273], [2.017, 3.326, 23.371], [6.172, 10.128, 19.743], [9.254, 1.773, 13.988], [8.736, 6.831, 21.976], [5.967, 5.078, 23.738], [2.017, 6.828, 23.371], [6.014, 6.826, 21.779], [0.766, 6.83, 21.787], [7.341, 5.084, 19.933], [3.487, -0.17, 21.974], [10.148, 5.178, 19.997], [3.973, 3.407, 15.057], [2.022, -0.173, 23.372], [10.32, 3.228, 18.0], [3.57, 5.083, 18.54], [5.066, 6.842, 18.079], [10.356, 10.231, 17.954], [4.823, 8.522, 20.127], [0.719, 5.082, 23.739], [5.135, 3.733, 18.016], [8.409, 5.08, 23.79], [4.601, 5.077, 22.263], [3.803, 1.557, 18.168], [5.971, 1.58, 23.734], [2.761, 8.365, 16.194], [7.82, 6.858, 18.195], [5.738, 3.688, 15.967], [10.152, 8.62, 20.187], [8.74, -0.172, 21.981], [0.766, -0.173, 21.791], [6.015, -0.173, 21.781], [6.308, 6.807, 19.694], [9.851, 5.081, 22.266], [6.947, 0.335, 14.385], [1.002, 4.676, 11.392], [7.78, 2.866, 18.73], [10.331, 8.317, 14.828], [2.478, 6.688, 18.147], [6.262, 10.23, 16.142], [9.065, 7.775, 13.318], [0.122, 9.767, 12.456], [0.553, 0.996, 13.559], [8.747, 4.838, 18.294], [2.582, -0.088, 18.022], [7.883, 0.169, 18.925], [2.418, 5.88, 14.489], [7.843, 8.832, 12.084], [3.893, 7.196, 14.821], [0.864, 9.123, 16.238], [8.83, 8.667, 18.534], [6.95, 2.955, 14.637], [8.152, 1.315, 16.356], [5.117, 5.784, 15.568], [2.264, 1.576, 19.887], [3.574, 8.492, 18.246], [7.652, 8.945, 16.832]]}, "run_times": ["melt and quench of 2 cells with the learned potential PET-MAD, 64 runs (167 atoms): 2,313 to 8,141 s each on 4 vCPUs (AMD EPYC, Intel Xeon).", "r²SCAN relaxation, 128 runs (167 atoms): 123 to 738 s each on 16 vCPUs (AMD EPYC, Intel Xeon).", "HSE06 single point, 4 runs (167 atoms): 659 to 696 s each on 16 vCPUs (AMD EPYC)."]}